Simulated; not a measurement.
{"formula": "TlBiS2", "space_group": "R-3m", "property": "point defect", "of": {"defect": "N on S's site"}, "method": {"name": "r²SCAN+rVV10 supercell at one k-point, searched from several starting structures in PBEsol, corrected for its size, and set against HSE06's band edges", "program": "VASP 6.6.1, with our DFT code for the band edges and the permittivity, and pydefect 0.10.1 for the correction", "known_error": "Twenty-four acceptors' levels were 0.26 eV from measured ones on average, and mostly too deep; formation energies were 0.5 eV off for Schottky and Frenkel pairs, nearly all in halides, and a like calculation of neutral oxygen vacancies was 0.8 eV off."}, "notes": ["Charges from +3 to −1 were calculated, in a supercell of 48 atoms whose images lie 11.3 Å apart. There, at one mean-value k-point, away from Γ, VASP relaxed 19 defect structures with PBEsol, and then, with r²SCAN+rVV10, the best at each charge that the defect held. A relaxation stops, often at its first step in the second functional, once it is predicted to gain under 4 meV more in the first or 8 meV in the second, and that gain is counted. One that runs out of steps may have up to 50 meV left. The size correction (after Kumagai and Oba) uses a static permittivity of 63 to 101 by axis.", "N₂ is taken as no richer than at 1000 K and 1 bar, and all else is at 0 K.", "Only the nearest neighbours are listed, so longer bonds may be left out.", "The remaining notes are on the crystal's structure and ground state.", "The ground state's two gaps alone don't show whether spin–orbit coupling has inverted the bands.", "Without spin–orbit coupling, the gap in r²SCAN+rVV10 of a compound of Pb, Bi or Po can be far wider than the real one, as it is in PbTe and Bi₂Te₃.", "With spin–orbit coupling a gap in r²SCAN+rVV10 is usually too narrow, unless the bands are inverted, so it needn't be nearer the real one than the gap without."], "caution": "Some of these results are doubtful; see the notes after them.", "values": {"host_band_gap_eV": 0.83, "stable_charges": [0, -1], "transition_levels": [{"charges": "0/-1", "above_valence_band_eV": 0.0, "below_conduction_band_eV": 0.83, "kind": "shallow acceptor"}], "formation_energy_with_fermi_level_at_valence_band_top_eV": {"+1": 3.62, "0": 3.17, "-1": 3.17}, "formation_energy_with_fermi_level_in_mid_gap_eV": 2.75, "growth_for_these_energies": {"favours_the_defect": "most", "chemical_potentials_from_elements_at_0_K_eV": {"N": -1.03, "S": -0.88}, "in_equilibrium_with": ["elemental Bi", "N₂ gas at 1000 K and 1 bar", "solid Tl₄Bi₂S₅ from the Materials Project"]}}, "structure": {"cell": {"a": 4.095, "c": 22.098}, "sites": [["Tl", "3a", 0, 0, 0], ["Bi", "3b", 0, 0, 0.5], ["S", "6c", 0, 0, 0.2376]], "relaxed_in": "r²SCAN+rVV10", "starting_structure": "a measured one from the Crystallography Open Database"}, "ground_state": {"method": "r²SCAN+rVV10", "program": "our DFT code", "energy_above_hull_meV_per_atom": 0, "magnetic_order": "none"}, "notes_on_the_results": {"notes": ["Aligned by the mean electrostatic potential, HSE06's valence-band top lies 0.15 eV below r²SCAN+rVV10's, and its conduction-band bottom 0.07 eV above r²SCAN+rVV10's, whose gap is 0.61 eV with the supercell's settings. These values leave out spin–orbit coupling, which narrows the ground state's gap by 0.52 eV. Unless it is said below, a deep level stays put while those edges move, so its depth changes by that edge's shift.", "The level (0/−1) is shallow: no deeper state of its hole was found by a search that began in PBEsol, and a hydrogen-like model with a calculated band mass of 0.24 free-electron masses binds it by under 0.01 eV.", "At a charge of −1, it has 3 Bi at 2.31 Å and 2 Tl at 3.25 to 3.35 Å, where S had 3 Bi at 2.84 Å and 3 Tl at 3.17 Å (of which 1 Tl is now 3.39 Å away), and lies 0.5 Å off the site.", "At a charge of +1 it or the atoms near it can rearrange, but the best such structure that was found misses being stable by 0.45 eV where it comes nearest: it has 1 S at 1.70 Å and 2 Bi at 2.29 Å, where S had 3 Bi at 2.84 Å and 3 Tl at 3.17 Å (of which 3 Tl are now 4.97 to 5.92 Å away and 1 Bi is now 4.10 Å away), and lies 3.1 Å off the site, and one S atom has moved 0.8 Å away from the defect's site.", "With the Fermi level at the valence-band top, the formation energy is 3.45 eV at a charge of +3 and 3.55 eV at +2. By these runs those charges are never stable, and in a larger cell the defect may not keep them."]}, "run_times": {"this_property": ["Our DFT code, r²SCAN single point, 2 runs (4 atoms): 3 s (100 k-points) and 3 s (392 k-points) on 4 vCPUs (AMD EPYC).", "Our DFT code, r²SCAN single point with band energies, 2 runs (4 atoms, 256 k-points): 3 s (bands at 14 k-points) and 5 s (bands at 150 k-points) on 4 vCPUs (AMD EPYC).", "Our DFT code, HSE06 single point with band energies (4 atoms, 196 k-points, bands at 1 k-point): 44 s on 16 vCPUs (Intel Xeon).", "Our DFT code, r²SCAN single point with band energies (4 atoms, 196 k-points, bands at 4 k-points): 7 s on 4 vCPUs (Intel Xeon).", "Our DFT code, r²SCAN DFPT Γ-point phonons, permittivity and Born charges with their ground state (4 atoms, 392 k-points, further k-points of its own for the field's response): 30 s on 16 vCPUs (Intel Xeon).", "Our DFT code, r²SCAN DFPT Γ-point phonons with their ground state (4 atoms, 1,728 k-points): 38 s on 16 vCPUs (Intel Xeon).", "pydefect, finite-size charge corrections, 20 runs: 2 to 6 s each on 4 vCPUs, summing to 51 s.", "Its runs, timed or not, include those on the perfect crystal, and any on an element, but not those behind its hull of competing phases."]}}